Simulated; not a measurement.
{"formula": "Ag3F4", "space_group": "I4/mmm", "property": "plasma frequency and Fermi velocity", "method": {"name": "r²SCAN", "program": "The DFT code and BoltzTraP2 26.3.1", "known_error": "In our tests on 28 metals, its plasma frequencies missed the measured ones by 13% in the median and were mostly too high, most of all in the magnets Fe and FeSn, at 1.7 and 2.6 times the measured."}, "notes": ["BoltzTraP2 interpolated the bands from 1221 irreducible k-points. The sums over the Fermi surface are at 300 K, without spin–orbit coupling. The plasma frequency is Drude's, unscreened. All electrons are taken to have one mean free path λ, which isn't calculated. Correlations that make electrons heavier are left out.", "These are the figures of the magnetic order that is given, and can change much with that order.", "The remaining notes are on the crystal's structure and ground state.", "Without a U, r²SCAN can turn an insulating oxide or halide with moments into a metal.", "r²SCAN can give a metal moments that are too large, or that the real one lacks, and can choose the wrong order."], "caution": "The crystal's structure or ground state is in some doubt; see the notes after the results.", "values": {"plasma_frequency_eV": 2.41, "rms_fermi_velocity_1e5_m_per_s": 2.39, "resistivity_times_mean_free_path_1e-16_ohm_m2": 22.8, "lowest_plasma_frequency_eV": 2.38, "highest_plasma_frequency_eV": 2.46, "resistivity_times_mean_free_path_along_best_axis_1e-16_ohm_m2": 21.9, "resistivity_times_mean_free_path_along_worst_axis_1e-16_ohm_m2": 24.9, "spin_polarisation_of_current_percent": -95}, "structure": {"cell": {"a": 4.75, "c": 9.204}, "sites": [["Ag", "2a", 0, 0, 0], ["Ag", "4d", 0, 0.5, 0.25], ["F", "4c", 0, 0.5, 0], ["F", "4e", 0, 0, 0.2601]], "relaxed_in": "r²SCAN", "starting_structure": "a calculated one from the Alexandria database"}, "ground_state": {"method": "r²SCAN", "program": "dft", "energy_above_hull_meV_per_atom": 61, "magnetic_order": "ferromagnetic", "kind_of_order_is_decided_in_this_method": false}, "notes_on_the_results": {"notes": ["The plasma frequency is 2.38 eV in the ab plane and 2.46 along c, with a root mean square of 2.41.", "The resistivity times λ is 21.9 × 10⁻¹⁶ Ω m² in the ab plane and 24.9 along c, with a harmonic mean of 22.8.", "The mean plasma frequency is 0.38 eV for the majority spin and 2.38 eV for the minority spin, which add in squares. In these sums the two spins have 0.07 and 0.51 states per eV and atom, with root-mean-square velocities of 1.09 and 2.51 × 10⁵ m/s. With one relaxation time, the current's spin polarisation is 95%, in favour of the minority spin.", "The remaining notes are on the crystal's structure and ground state.", "The crystal lies 61 meV per atom above another structure of this formula, one built by analogy with a form of ErAg₅F₈, in space group I-42d.", "The magnetic order is undecided, since the lowest states are too close to rank with confidence.", "The Ag ions lie on a symmetry axis and, by a rough count from the net moment, may have their d level partly filled, and no run started from a Jahn–Teller distortion that alternates from ion to ion. So r²SCAN could have missed a gap that needs such a distortion, or an order of the orbitals or charges."]}, "run_times": {"this_property": ["r²SCAN single point with band energies, 8 runs (7 atoms, 864 k-points, spin-polarised): from 8 s (bands at 84 k-points) to 23 s (bands at 610 k-points) on 16 vCPUs (Intel Xeon), summing to 2.2 min.", "BoltzTraP2, band interpolation and Boltzmann transport, 4 runs (7 atoms, 11 bands): from 5 s (84 irreducible k-points) to 12 s (1,221 irreducible k-points) on 4 vCPUs (AMD EPYC), summing to 28 s.", "Together these used 37 vCPU-minutes."]}}